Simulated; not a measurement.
{"formula": "In", "space_group": "Fmmm", "property": "optical response and colour of a metal", "method": {"name": "r²SCAN", "program": "dft", "known_error": "In our tests on 21 metals, its reflectance near 633 nm missed the measured one by 4 percentage points in the median, but by 19 to 28 in copper, TiN and AuAl₂, and in an earlier test by 38 in VN."}, "notes": ["The spectrum is that of independent particles, without local fields or spin–orbit coupling. The free electrons' damping isn't calculated, but taken as 0.1 eV. The transitions between bands are smeared by 0.1 eV, and their lifetimes, which would smooth peaks and dips, are left out.", "A reflectance is a flat surface's at normal incidence, and the colour is that of its mirror reflection in daylight. They and ε are means over polarisations. The film is free-standing and has that mean ε, and the sunlight is AM1.5G. The sphere is far smaller than the wavelength, and a value for a range is a mean over photon energy. The dip is the lowest clear local minimum from 390 to 750 nm, and its place is only rough.", "The lowest plasmon is taken as the first energy at which ε₁ rises through zero with an ε₂ under 2, or under 5 if that zero is sharp. The strongest peak of energy loss can lie far higher. Over 8 eV ε₁ often grazes zero, so the plasmon can be many eV wide, and another zero could have counted. Its energy hasn't been tested against measurement."], "caution": "The crystal's structure or ground state is in some doubt; see the notes after the results.", "structure": {"cell": {"a": 3.204, "b": 5.66, "c": 11.78}, "sites": [["In", "8i", 0, 0, 0.1294]], "relaxed_in": "r²SCAN", "starting_structure": "a calculated one from the Open Quantum Materials Database"}, "values": {"unscreened_plasma_energy_of_free_electrons_eV": 9.94, "least_unscreened_plasma_energy_over_polarisations_eV": 9.74, "polarisation_of_plasmon_and_onset": "none, as they are those of the mean ε", "lowest_plasmon_eV": 11.09, "interband_onset_eV": null, "reflectance_percent": {"450 nm": 87, "550 nm": 84, "633 nm": 85, "650 nm": 86}, "permittivity_at_633_nm": {"ε1": -33, "ε2": 18}, "dip_in_reflectance": {"wavelength_nm": 570, "reflectance_percent": 83}, "interband_ε2": {"0.5 eV": 91, "0.75 eV": 66, "1 eV": 31, "1.25 eV": 22, "1.5 eV": 17, "2 eV": 16, "3 eV": 5.3, "5 eV": 1.2}, "plasmonic_quality_−ε1/ε2_at_633_nm": 1.8, "colour_CIELAB": {"L*": 94, "a*": 1, "b*": -2, "C*": 2}, "sunlight_absorbed_by_an_opaque_piece_percent": 11, "daylight_through_a_10_nm_film_percent": 15, "width_of_hyperbolic_range_eV": 0.0, "absorption_of_a_small_sphere_in_water_um2_per_um3": {"400 to 700 nm": 5.3, "700 to 1350 nm": 1.1}, "mean_interband_ε2_from_800_to_2500_nm": 45}, "measured": ["Measured on In (I4/mmm): plasma energy 10.9 eV (unrestricted Drude plus two-Lorentz fit)."], "ground_state": {"method": "r²SCAN", "program": "dft", "energy_above_hull_meV_per_atom": 0, "magnetic_order": "none"}, "notes_on_the_results": {"notes": ["The free electrons' plasma energy is 9.94 eV (10.1 along a, 9.7 along b and 10.0 along c). With the transitions between bands, the lowest plasmon lies at 11.09 eV, where the mean ε₁ rises through zero and ε₂, with the free electrons' part, is 0.12.", "Up to 8 eV, the mean ε₂ of the transitions between bands has a local peak of 106 at 0.6 eV. It is already over 1 at 0.3 eV, the lowest energy that is looked at, so no onset is given. A clear window, in which it stays under 1 just above the plasmon, is looked for only where the plasmon lies under 5 eV.", "At 633 nm, depending on the polarisation, it reflects 87% along a, 84% along b and 85% along c, a contrast of 3 points.", "The absorption of a small sphere of it in water has no strong, clear peak between 0.5 and 5 eV, but rises to 128 μm² per μm³ by 5 eV. The sphere's plasmon needs ε₁ near −3.5 and a small ε₂.", "The remaining notes are on the crystal's structure and ground state.", "The crystal's relaxation moved far from the starting structure."]}, "run_times": {"this_property": ["r²SCAN single point with independent-particle optics (2 atoms, 1,296 k-points, 648-point k-mesh for the optics, 31 bands, k·p interpolation between the k-points): 27 s on 4 vCPUs (Intel Xeon)."]}}